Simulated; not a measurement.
{"formula": "KLi4NbO5", "space_group": "P-1", "property": "band gap", "method": {"name": "HSE06, without phonons or spin–orbit coupling, but for the values that name the coupling", "program": "dft"}, "notes": ["HSE06's band edges were sought on its k-mesh, at points where the ground state's bands lie at or near their edges, and where its own levels pointed to a narrower gap. So a place that symmetry doesn't fix is usually taken from those bands, and is only rough.", "Coordinates of k are in the reciprocal axes of the conventional cell."], "structure": {"cell": {"a": 5.774, "b": 5.886, "c": 8.212, "alpha": 88.22, "beta": 79.08, "gamma": 60.74}, "sites": [["K", "2i", 0.1139, 0.237, 0.0829], ["Li", "2i", 0.0952, 0.6107, 0.4159], ["Li", "2i", 0.1603, -0.0018, 0.3788], ["Li", "2i", 0.3859, 0.6637, 0.1142], ["Li", "2i", 0.4079, 0.3956, 0.602], ["Nb", "2i", 0.3558, 0.9396, 0.6988], ["O", "2i", 0.0221, 0.8158, 0.2257], ["O", "2i", 0.2408, 0.7562, 0.553], ["O", "2i", 0.2799, 0.2351, 0.4659], ["O", "2i", 0.424, 0.7125, 0.869], ["O", "2i", 0.474, 0.1649, 0.7785]], "relaxed_in": "r²SCAN", "starting_structure": "a calculated one from the Materials Project"}, "values": {"band_gap_eV": 5.6, "gap_type": "indirect, but nearly direct", "valence_top_at": "near k = (0.02, −0.13, 0.34)", "conduction_bottom_at": "near k = (0.07, 0.53, −0.16)", "least_direct_gap_eV": 5.62, "least_direct_gap_at": "near k = (0.01, −0.05, 0.44)", "band_gap_with_spin_orbit_eV": 5.6}, "ground_state": {"method": "r²SCAN", "program": "dft", "energy_above_hull_meV_per_atom": 0, "band_gap_eV": 4.49, "magnetic_order": "none"}, "notes_on_the_results": {"notes": ["Spin–orbit coupling doesn't change the gap in r²SCAN on this structure, and so is taken not to change HSE06's."], "on_the_method": {"known_error": "In our tests on 35 oxides of early transition metals to which it gave over 4 eV, HSE06's gap was always wider than the measured one, mostly an edge of absorption, by 1.0 eV on average."}}, "run_times": {"this_property": ["HSE06 single point with band energies (22 atoms, 24 k-points, bands at 8 k-points): 27 s on 16 vCPUs (AMD EPYC).", "r²SCAN+SOC single point with band energies (22 atoms, 48 k-points, with a search for the band edges over many further k-points): 13 s on 16 vCPUs (AMD EPYC).", "Together these used 11 vCPU-minutes.", "Of these, the runs added for a study of the band edges with spin–orbit coupling (methods run: r²SCAN+SOC) used 3.5 vCPU-minutes.", "A calculation may also rest on runs that weren't added for it."]}}